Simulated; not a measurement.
{"step": "NH2* → NH* + H*", "covered_by": "N*, 9 in the cell, or 7.2 a nm²", "face": "tetragonal WSi₂(112)", "about": "Part of a network of reactions for the thermal atomic layer deposition of WSi2 on itself. The slab was cut from the crystal at rev-vdW-DF2's lattice (a = 3.226, c = 7.858 Å), and is 8.4 Å thick, with its lowest 57% of atoms held and Si outermost. In rev-vdW-DF2 it had the lowest surface energy of 19 endings of 9 low-index faces that aren't polar, each in its smallest cell, at chemical potentials midway between those of the film's equilibria with its two neighbouring solids. In rev-vdW-DF2's tests of this slab with Cl, CO and an adatom, a finer k-mesh than the energies' moved an energy of adsorption by up to 0.005 eV (0.3%), a wider cell (where the site was the same) by 0.04 eV (2.4%), and more held layers by 0.09 eV (5.5%), where the percentages are of those energies' mean size. Its outer atoms shift off their symmetric places, in patterns that lie within 0.02 eV a cell of one another. The film is taken to be this form of the crystal, though it may grow in another, or be amorphous.", "method": "Plane-wave PAW DFT in our DFT code. rev-vdW-DF2 made the structures and vibrations, from starts that learned potentials proposed, and r²SCAN+rVV10, optB88-vdW and RPBE are single points on those structures. optB88-vdW is close kin to rev-vdW-DF2, so their agreement shows little. RPBE has no dispersion, so it binds large fragments too weakly, to the slab and to each other. A star marks what is adsorbed. Energies are electronic, with no zero-point energy unless they say so. PET-MAD ran with D3 dispersion. The slab is W24Si60, with its lowest 48 atoms held, in a cell of 1.24 nm² by 25 Å, with a dipole correction. Its k-mesh is 2×2 shifted for structures and 3×3 for energies, which are extrapolated from a Gaussian smearing of 0.2 eV. Each energy had a search for lower electronic states. rev-vdW-DF2's also tested for a magnet, and the other methods have spin only where it found one. In a bond or a structure the slab's atoms are marked (s) and the layer's (l), and z is from the slab's highest atom under the layer alone. Atoms count as bonded within 1.22 times the sum of their covalent radii plus 0.1 Å, and hollows of different stacking aren't told apart. Wavenumbers are with the slab held still, so by the reduced mass the stretch of a bond to one of its atoms is too low, by up to about half where that atom is much the lighter. The layer is held still too, so the stretch of a heavy atom's bond to one of its light atoms can be several times too low. The layer's copies are spectators, and whatever the equation names is added to them. Every structure has that same count, which stay whole on the slab but are arranged anew, and its energy is taken against the layer alone, as its own search arranged it, which needn't be the lowest way. What is added can squeeze the spectators into the rest of a small cell, which can cost more than on a wide face at this coverage. Only a metal atom that is added, bare or in a complex, may bond to spectators, and not if one of its ligands is their like. Any other bond to one counts as another species, and so as another step. Whether such a layer would form, or last at a process's temperature, isn't tested here. Each reactant and product is at its lowest found, in a cell of its own with the whole layer.", "the_layer_alone_in_rev-vdW-DF2": {"copies_by_their_bonds": {"N to 2 Si and 1 W": 7, "N to 3 Si": 2}, "it_rebuilds_the_face": "It moves atoms of the slab by up to about 1.2 Å."}, "search": "The learned potential PET-MAD began 18 scans and 40 guesses with the bonds half made, tried tops in 112 further arrangements of the spectators, and refined the lowest. DFT tried 2 of its lowest paths, and a lower one may exist. Moves between sites, of the spectators too, are taken to be faster than the step.", "known_errors": ["Against 15 barriers of small molecules on Ru, Rh, Ir and NiAl, derived from measurements (three are those of functionals that match molecular beams, one of them RPBE), the mean absolute error was 0.41 eV (46% of the mean size) in rev-vdW-DF2, 0.50 (55%) in r²SCAN+rVV10, 0.35 (39%) in optB88-vdW and 0.16 (18%) in RPBE. On average rev-vdW-DF2 put the 7 from the gas 0.56 eV (77%) too low, the 5 splittings on the surface 0.29 eV (31%) too low and the 3 recombinations 0.28 eV (22%) too high. In rev-vdW-DF2, 29 differences between them of over 0.2 eV (0.87 on average) were 58% off, and 86% had the right sign. So rev-vdW-DF2 missed our pass mark (0.2 eV and 25%, with differences under 50% off and 85% right in sign). RPBE met it. Trends between faces are barely tested. No measured case had a halogen, a precursor or a large ligand, or was on Mo or a silicide.", "That check is of clean faces. Among spectators only two values were checked, water's binding among O on Ru and CO's barrier to burning among O on Rh (with 0.44 of a layer, against the measured 0.5), and the mean absolute error was 0.18 eV (20% of the mean size) in rev-vdW-DF2, 0.33 (37%) in r²SCAN+rVV10, 0.18 (21%) in optB88-vdW and 0.27 (30%) in RPBE. These are too few for a pass.", "A lower arrangement may exist. A fragment that is no step's reactant has seldom had such a start.", "Of 161 random states and tops on covered faces, a search twice as long from another seed found one lower by over 0.1 eV for 29 (18%), by 1.12 eV at most, and only a higher one for 25. It found one for 1 of the 2 that had none.", "In 14 random cases with no spin in the narrower cells, VASP's r²SCAN+rVV10 gave the saddles' heights over their two ends within 0.008 eV of this program's on average (1.0% of their mean size), and 0.04 eV at worst."], "outcome": "The top is a saddle that was converged on DFT's forces, with a negative curvature along its mode. DFT relaxations from its two sides gave the structures before and after it. Those could stop at 0.05 eV/Å, so either may be a shelf and no true minimum.", "top_above_the_reactants_eV": {"covered": {"rev-vdW-DF2": 1.58, "r²SCAN+rVV10": 1.64, "optB88-vdW": 1.59, "RPBE": 1.82, "range": "0.24 eV, 14% of their mean size (0.06 eV without RPBE)"}, "clean": {"rev-vdW-DF2": 1.69, "r²SCAN+rVV10": 1.73, "optB88-vdW": 1.76, "RPBE": 1.94}}, "top_above_the_products_eV": {"covered": {"rev-vdW-DF2": 1.61, "r²SCAN+rVV10": 1.7, "optB88-vdW": 1.78, "RPBE": 1.64, "range": "0.17 eV, 10% of their mean size (0.17 eV without RPBE)"}, "clean": {"rev-vdW-DF2": 1.77, "r²SCAN+rVV10": 1.8, "optB88-vdW": 1.87, "RPBE": 1.79}}, "reaction_energy_eV": {"covered": {"rev-vdW-DF2": -0.03, "r²SCAN+rVV10": -0.06, "optB88-vdW": -0.19, "RPBE": 0.19, "range": "0.38 eV, 323% of their mean size (0.16 eV without RPBE)", "signs": "differ, but only by RPBE's"}, "clean": {"rev-vdW-DF2": -0.08, "r²SCAN+rVV10": -0.07, "optB88-vdW": -0.11, "RPBE": 0.16}}, "rise_of_the_top_from_the_clean_face_eV": {"rev-vdW-DF2": -0.2, "r²SCAN+rVV10": -0.2, "optB88-vdW": -0.28, "RPBE": -0.16, "range": "0.12 eV, 57% of their mean size (0.08 eV without RPBE)", "signs": "agree"}, "rates": {"about": "By transition-state theory, at kT/h over the highest in free energy of the top and the two sides, with no tunnelling, diffusion or count of equivalent paths. Where two fragments meet, a constant is per site, and is to be multiplied by both coverages. The adsorbate's atoms vibrate harmonically on a rigid slab, with imaginary modes and those under 50 cm⁻¹ raised to that, which understates the entropy of what is loosely bound. They leave out the layer's own vibrations and the entropy of its arrangements.", "°C": [200, 300, 400], "forward": {"rev-vdW-DF2_zero_point_change_to_the_top_eV": -0.17, "rev-vdW-DF2_prefactor_over_the_top_at_300_°C_per_s": "1.5e+12", "log10_rate_constant_per_s": {"rev-vdW-DF2": [-2.9, -0.3, 1.6], "r²SCAN+rVV10": [-3.5, -0.7, 1.2], "optB88-vdW": [-3.0, -0.3, 1.5], "RPBE": [-5.5, -2.4, -0.2], "range": [2.6, 2.1, 1.8], "range_without_RPBE": [0.6, 0.4, 0.4]}}, "backward": {"rev-vdW-DF2_zero_point_change_to_the_top_eV": -0.1, "rev-vdW-DF2_prefactor_over_the_top_at_300_°C_per_s": "9.4e+12", "log10_rate_constant_per_s": {"rev-vdW-DF2": [-3.1, -0.3, 1.7], "r²SCAN+rVV10": [-4.1, -1.1, 1.1], "optB88-vdW": [-4.9, -1.8, 0.5], "RPBE": [-3.4, -0.5, 1.5], "range": [1.8, 1.5, 1.2], "range_without_RPBE": [1.8, 1.5, 1.2]}}}, "in_rev-vdW-DF2": {"apart": {"NH2*": "N to 1 Si", "H*": "H to 1 Si", "NH*": "N to 2 Si"}, "along_the_path": {"before": {"eV_against_the_top_on_the_structures_mesh": -1.22, "parting_N1–H3_Å": 1.02, "bonded": "N to 2 Si"}, "top": {"eV_against_the_top_on_the_structures_mesh": 0.0, "parting_N1–H3_Å": 1.43, "bonded": "N to 2 Si"}, "after": {"eV_against_the_top_on_the_structures_mesh": -0.99, "parting_N1–H3_Å": 2.49, "bonded": "N to 2 Si; H to 1 Si and 1 W"}}, "at_the_top": {"bonds_to_the_slab_Å": {"N1–Si(s)": [1.79, 1.82]}, "own_bonds_Å": {"N1–H2": 1.02}, "bader_charge_e": -1.27, "bader_charges_e": {"N1": -1.77, "H2": 0.41, "H3": 0.1}, "work_function_eV": {"the_layer_alone": 4.98, "with_it": 4.59}, "wavenumbers_cm-1": "1408i 325 492 552 630 819 944 1068 3396", "to_the_nearest_spectators_Å": ["N1–N(l) 2.83", "N1–N(l) 2.84", "H3–N(l) 2.93"], "structure_Å": "N1 0.00 0.00 0.82; H2 0.06 0.05 1.85; H3 0.75 0.99 0.11; Si(s) -1.41 -0.51 -0.15; Si(s) 1.09 -1.02 -0.21; N(l) -2.60 0.63 -0.10; N(l) 0.66 -2.65 0.07; N(l) 3.68 1.08 0.09"}}, "doubts": ["Some of these results are doubtful; see the notes after them."], "notes_on_the_results": {"doubts": ["NH2*, with the layer, moves an atom of the slab by about 1.39 Å, so it doesn't simply lie on the face as that was cut.", "H*, with the layer, moves an atom of the slab by about 1.38 Å, so it doesn't simply lie on the face as that was cut.", "NH*, with the layer, moves an atom of the slab by about 1.13 Å, so it doesn't simply lie on the face as that was cut.", "The top, with the layer, moves an atom of the slab by about 1.12 Å, so it doesn't simply lie on the face as that was cut.", "The clean face's top moves distant atoms of the slab by up to 0.49 Å, so its energy may include a change of the face itself."]}, "run_times": ["a search for a fragment's layers with the learned potential PET-MAD (102 atoms): 2,433 s on 16 vCPUs (AMD EPYC).", "anneals by molecular dynamics, and relaxations with a learned potential, and not DFT (93 atoms): 105 s on one shared H100.", "relaxations with a learned potential, and not DFT (93 atoms): 2 s on one shared H100.", "rev-vdW-DF2 relaxation of a slab in our DFT code, 5 runs (93 atoms): 72 to 132 s each on 16 vCPUs (AMD EPYC, Intel Xeon).", "rev-vdW-DF2 single point on a slab in our DFT code, with a search for lower electronic states, 4 runs (93 to 96 atoms): 45 to 310 s each on 16 vCPUs (AMD EPYC, Intel Xeon).", "a search for a fragment's poses with the learned potential PET-MAD (87 atoms): 119 s on 16 vCPUs (AMD EPYC).", "a search for a step's saddles with the learned potential PET-MAD, 2 runs (87 to 96 atoms): 852 to 1,557 s each on 16 vCPUs (AMD EPYC).", "a search for a fragment's poses among spectators with the learned potential PET-MAD (96 atoms): 806 s on 16 vCPUs (Intel Xeon).", "rev-vdW-DF2 search for a saddle and its ends in our DFT code, with the learned potential PET-MAD choosing the steps (96 atoms): 1,279 s on 16 vCPUs (Intel Xeon).", "r²SCAN+rVV10 single point on a slab in our DFT code, with a search for lower electronic states, 2 runs (93 to 96 atoms): 95 to 152 s each on 16 vCPUs (AMD EPYC).", "optB88-vdW single point on a slab in our DFT code, with a search for lower electronic states, 2 runs (93 to 96 atoms): 60 to 130 s each on 16 vCPUs (Intel Xeon).", "RPBE single point on a slab in our DFT code, with a search for lower electronic states, 2 runs (93 to 96 atoms): 30 to 67 s each on 16 vCPUs (AMD EPYC, Intel Xeon).", "rev-vdW-DF2 force constants of an adsorbate by finite differences in our DFT code (96 atoms): 332 s on 16 vCPUs (AMD EPYC)."]}